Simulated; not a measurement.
{"material": "amorphous SiO₂/largely crystalline HfO₂ with an oxide layer of 50% Be and 50% Ge", "family": "dipole layers between amorphous silica and largely crystalline hafnia", "design": {"dopant": "Be", "codopant": "Ge", "share": 50}, "added_cations_1e14_per_cm2": {"Be": 3.63, "Ge": 3.63}, "method": "Learned potentials made this structure. NEP89 quenched the two films, and PET-MAD relaxed them, and then, with every mass set to 25 u, melted the middle of the stack at 5000 K, held it at 3200 K for 4.5 ps, cooled it to 1400 K in 9 ps and then to 100 K, and relaxed it. r²SCAN at 500 eV (PAW, Γ point, dipole correction) then relaxed it for up to 12 steps, towards 0.12 eV/Å. Atoms tagged 0 stayed where the potentials put them, and those tagged 2 moved as one body. The undoped stacks' and crystalline oxides' values were calculated beforehand in the DFT code, with the same PAW files. A threshold shift is the vacuum step of a blank, which is the same stack with a layer of HfO₂, less this stack's.", "check_against_measurements": "This method missed its check: for six elements, differences between mean shifts were 0.32 V off, where 0.25 was allowed and predicting no change gives 0.44. That supports a large change's direction, and not its size. The other quantities are unchecked. No measured shift was compared for Be. No measured shift was compared for Ge.", "limits": "There is no silicon channel, gate metal or fixed charge, and the layer was put at the interface by hand. The potentials have no explicit long-range electrostatics. PET-MAD's energies favour large dipoles more than r²SCAN's do, so it probably exaggerates differences between layers. The slab's free faces can set its gap. The melt's height is fixed by an assumed volume for each oxide, which the added thickness mostly repeats.", "note": "This is one small glass. Its step scatters from glass to glass by 0.6 to 1.2 V, depending on the layer, so only the mean of many is a prediction. A state's shares are as the DFT code divides it among the atoms, and another division would give other shares.", "zero_of_the_shifts": "The blank only adds HfO₂ to HfO₂, which should shift nothing, yet its vacuum step lies 0.26 ± 0.05 V from that of the stack with no layer, for an unknown cause. So the zero of these shifts is unsure by about that much, and those from the blank were mostly more negative than the measured ones.", "threshold_shift_of_all_cells_V": {"mean": 0.158, "standard_error": 0.072, "cells": 126, "mean_from_the_stack_with_no_layer": 0.423}, "r2SCAN": {"vacuum_step_hafnia_less_silica_eV": -3.073, "slab_gap_eV": 3.022, "highest_filled_state_shares": {"Si": 0.03, "O": 0.94, "Hf": 0.0, "Be": 0.02, "Ge": 0.0}, "lowest_empty_state_shares": {"Si": 0.0, "O": 0.4, "Hf": 0.59, "Be": 0.0, "Ge": 0.01}, "threshold_shift_V": 1.7, "largest_force_left_eV_per_angstrom": 0.083, "dopants": {"Be": {"effective_coordination_number": 3.02, "oxygen_bond_angstrom": 1.591, "share_of_its_oxygens_on_Si": 0.33, "share_of_its_oxygens_on_Hf": 0.58}, "Ge": {"effective_coordination_number": 4.35, "oxygen_bond_angstrom": 1.79, "share_of_its_oxygens_on_Si": 0.28, "share_of_its_oxygens_on_Hf": 0.72}}, "Si_O_Si_bridges": 42, "oxygens_on_one_Si": 12, "O_O_bonds": 0}, "structure_from_the_learned_potentials": {"cell_angstrom": [10.5, 10.5, 29.0], "elements": "Si Si Si O Si O Si O O O O Si Si Si Si O O Si O Si Si O O Si O Si O O Si O O Si O Si O Si Si O Si Si Si O O O O O O O O Si O O O O Si O O O O O O O O O O O O O O O O O O Hf Hf O O O O O O O O O Hf O O O O O O O O Hf O O O Hf O Hf O O Hf O Hf Hf Hf O O O Hf O O Hf Hf O O Hf O O Hf Hf O O O Hf Hf O O Hf Hf O Hf O O O O Hf Hf O O Hf O O O O O Be O Ge O Ge Be Be Be O Ge O O O O Ge O O", "tags": "10111100011101110101110110100110100001000111000001010100100100000101011121111211211122212221211122121122112222222211222211212111121121211212122111111111111111111111", "positions_angstrom": [[4.454, 6.233, 10.769], [4.583, 10.281, 6.406], [9.027, 8.073, 14.329], [7.429, 9.931, 11.339], [0.496, 6.051, 13.445], [8.409, 3.96, 10.315], [7.96, 3.932, 8.792], [3.571, 0.845, 5.648], [2.392, 4.998, 7.91], [2.145, 0.401, 12.528], [5.726, 6.825, 9.962], [8.481, 6.446, 11.962], [2.43, 1.911, 6.165], [3.466, 0.758, 11.706], [4.824, 3.086, 10.741], [9.734, 0.286, 12.348], [4.439, 0.126, 8.009], [2.783, 4.663, 15.678], [9.932, 1.533, 7.665], [7.62, 3.793, 11.699], [8.968, 10.107, 11.029], [4.449, 6.717, 12.324], [4.771, 2.489, 9.187], [3.389, 6.512, 13.512], [3.069, 0.6, 10.109], [3.667, 1.329, 8.811], [3.11, 6.607, 9.993], [2.744, 3.464, 5.737], [8.448, 7.494, 6.963], [8.041, 7.368, 15.37], [9.955, 8.885, 10.557], [3.612, 7.319, 6.693], [3.466, 5.042, 14.26], [7.721, 10.218, 6.225], [0.664, 5.128, 6.044], [2.115, 6.365, 8.742], [6.062, 6.389, 8.432], [7.352, 5.31, 12.258], [2.249, 4.91, 6.285], [8.604, 1.15, 8.518], [9.87, 1.815, 6.061], [4.525, 4.642, 10.712], [9.95, 5.823, 12.257], [8.567, 6.754, 10.385], [9.361, 3.34, 5.723], [0.924, 1.578, 5.596], [7.606, 2.42, 8.333], [9.434, 7.773, 8.241], [8.337, 8.736, 5.923], [9.865, 7.479, 9.724], [4.711, 6.505, 7.572], [0.672, 4.649, 14.196], [7.852, 10.403, 7.837], [1.914, 6.587, 12.875], [9.651, 4.77, 6.467], [9.295, 4.494, 8.04], [0.687, 6.56, 9.525], [6.132, 10.405, 5.879], [3.072, 6.178, 5.637], [8.641, 2.092, 15.176], [4.128, 8.732, 6.107], [7.008, 7.414, 7.657], [8.808, 6.131, 6.133], [6.715, 4.896, 8.421], [2.352, 7.602, 7.703], [1.984, 5.98, 16.349], [8.712, 0.802, 5.481], [4.836, 0.037, 12.124], [2.51, 1.845, 7.792], [9.116, 0.84, 9.982], [8.352, 7.789, 12.865], [8.632, 3.053, 12.681], [8.69, 1.565, 23.445], [3.381, 6.642, 19.372], [5.913, 8.704, 18.46], [8.018, 2.13, 17.946], [1.664, 8.741, 16.612], [8.66, 3.316, 21.491], [7.821, 4.966, 18.608], [2.46, 1.955, 18.791], [1.006, 8.551, 23.519], [7.009, 7.2, 17.828], [7.026, 10.378, 19.004], [2.405, 4.818, 18.923], [4.815, 5.053, 21.975], [8.694, 8.557, 23.455], [8.658, 10.304, 21.499], [9.209, 9.563, 17.665], [5.935, 3.306, 21.679], [3.445, 1.558, 23.457], [8.663, 6.815, 21.49], [4.703, 1.542, 19.86], [0.69, 6.809, 21.69], [3.835, 3.432, 19.299], [6.722, 4.75, 15.709], [9.957, 5.222, 19.861], [3.446, 8.548, 23.445], [7.404, 6.806, 23.071], [0.179, 1.786, 13.859], [10.07, 5.061, 21.976], [3.77, 2.39, 11.734], [10.45, 7.273, 14.382], [7.399, 3.311, 23.071], [3.411, 6.787, 21.497], [8.397, 6.842, 19.444], [6.211, 1.251, 17.814], [10.07, 8.556, 21.988], [3.405, 10.31, 21.5], [3.406, 3.297, 21.491], [3.444, 5.044, 23.451], [10.071, 1.559, 21.983], [1.004, 1.559, 23.514], [1.001, 5.059, 23.509], [7.402, 10.308, 23.079], [8.066, 5.875, 16.595], [0.168, 3.358, 18.324], [0.683, 3.309, 21.693], [2.155, 10.304, 23.089], [6.255, 8.554, 23.503], [0.684, 10.306, 21.705], [8.86, 3.35, 19.278], [0.082, 3.136, 15.364], [6.25, 5.057, 23.5], [4.055, 4.584, 16.701], [8.691, 5.065, 23.442], [0.586, 5.344, 18.063], [8.942, 0.321, 16.26], [4.622, 10.296, 17.837], [7.11, 8.319, 20.07], [2.154, 6.8, 23.082], [0.355, 8.695, 18.185], [4.334, 8.582, 19.828], [4.814, 1.558, 21.981], [9.666, 8.534, 19.925], [6.252, 1.564, 23.504], [10.021, 1.564, 19.838], [5.502, 3.176, 18.104], [4.822, 8.552, 21.978], [3.365, 0.062, 19.368], [5.93, 10.308, 21.695], [1.524, 7.143, 18.928], [2.154, 3.305, 23.08], [5.936, 6.803, 21.68], [6.907, 0.175, 16.203], [7.083, 0.855, 13.525], [4.724, 5.171, 19.874], [9.755, 4.737, 16.439], [0.762, 0.77, 12.844], [9.254, 9.631, 14.719], [2.875, 7.596, 16.276], [0.204, 1.319, 16.818], [8.818, 1.503, 13.43], [6.353, 0.06, 12.235], [8.052, 9.651, 20.059], [6.532, 1.151, 14.972], [1.966, 3.333, 16.019], [5.542, 3.748, 16.386], [4.096, 7.439, 17.571], [6.303, 2.913, 11.405], [9.7, 6.891, 17.805], [1.398, 10.301, 18.91], [0.727, 1.582, 18.499], [5.56, 2.129, 15.751], [3.625, 7.62, 14.708]]}, "structure_after_r2SCAN": {"cell_angstrom": [10.5, 10.5, 29.0], "elements": "Si Si Si O Si O Si O O O O Si Si Si Si O O Si O Si Si O O Si O Si O O Si O O Si O Si O Si Si O Si Si Si O O O O O O O O Si O O O O Si O O O O O O O O O O O O O O O O O O Hf Hf O O O O O O O O O Hf O O O O O O O O Hf O O O Hf O Hf O O Hf O Hf Hf Hf O O O Hf O O Hf Hf O O Hf O O Hf Hf O O O Hf Hf O O Hf Hf O Hf O O O O Hf Hf O O Hf O O O O O Be O Ge O Ge Be Be Be O Ge O O O O Ge O O", "tags": "10111100011101110101110110100110100001000111000001010100100100000101011121111211211122212221211122121122112222222211222211212111121121211212122111111111111111111111", "positions_angstrom": [[4.469, 6.156, 10.792], [4.583, 10.281, 6.406], [9.128, 7.61, 14.503], [7.48, 9.77, 11.421], [0.576, 5.645, 13.539], [8.439, 3.83, 10.324], [7.96, 3.932, 8.792], [3.571, 0.845, 5.648], [2.392, 4.998, 7.91], [2.234, 0.253, 12.532], [5.721, 6.791, 9.978], [8.609, 6.188, 12.011], [2.43, 1.911, 6.165], [3.539, 0.678, 11.714], [4.872, 3.005, 10.762], [9.791, 0.133, 12.359], [4.439, 0.126, 8.009], [3.077, 4.246, 15.75], [9.932, 1.533, 7.665], [7.695, 3.562, 11.724], [8.985, 10.026, 11.024], [4.456, 6.566, 12.386], [4.771, 2.489, 9.187], [3.489, 6.199, 13.615], [3.118, 0.572, 10.119], [3.667, 1.329, 8.811], [3.116, 6.511, 10.019], [2.744, 3.464, 5.737], [8.448, 7.494, 6.963], [8.173, 6.916, 15.599], [9.975, 8.823, 10.549], [3.612, 7.319, 6.693], [3.568, 4.689, 14.276], [7.721, 10.218, 6.225], [0.664, 5.128, 6.044], [2.115, 6.365, 8.742], [6.062, 6.389, 8.432], [7.461, 5.074, 12.313], [2.249, 4.91, 6.285], [8.604, 1.15, 8.518], [9.87, 1.815, 6.061], [4.629, 4.571, 10.773], [10.068, 5.529, 12.299], [8.661, 6.631, 10.467], [9.361, 3.34, 5.723], [0.924, 1.578, 5.596], [7.606, 2.42, 8.333], [9.434, 7.773, 8.241], [8.337, 8.736, 5.923], [9.87, 7.426, 9.716], [4.711, 6.505, 7.572], [0.69, 4.214, 14.257], [7.852, 10.403, 7.837], [1.984, 6.269, 13.057], [9.651, 4.77, 6.467], [9.295, 4.494, 8.04], [0.694, 6.53, 9.52], [6.132, 10.405, 5.879], [3.072, 6.178, 5.637], [8.831, 1.666, 15.368], [4.128, 8.732, 6.107], [7.008, 7.414, 7.657], [8.808, 6.131, 6.133], [6.715, 4.896, 8.421], [2.352, 7.602, 7.703], [2.251, 5.48, 16.553], [8.712, 0.802, 5.481], [4.914, -0.028, 12.15], [2.51, 1.845, 7.792], [9.065, 0.784, 10.0], [8.462, 7.446, 13.033], [8.647, 2.774, 12.754], [8.938, 1.012, 23.787], [3.652, 6.113, 19.659], [6.21, 8.183, 18.816], [8.208, 1.702, 18.333], [1.916, 8.2, 16.923], [8.908, 2.763, 21.833], [8.115, 4.466, 18.935], [2.699, 1.42, 19.163], [1.254, 7.998, 23.861], [7.327, 6.711, 18.146], [7.359, 9.824, 19.256], [2.76, 4.282, 19.074], [5.063, 4.501, 22.317], [8.942, 8.005, 23.797], [8.906, 9.752, 21.841], [9.561, 9.091, 17.8], [6.183, 2.754, 22.021], [3.693, 1.005, 23.799], [8.911, 6.263, 21.831], [4.947, 0.995, 20.224], [0.938, 6.257, 22.032], [4.084, 2.871, 19.665], [7.13, 4.16, 16.122], [10.242, 4.711, 20.202], [3.694, 7.996, 23.787], [7.652, 6.254, 23.413], [0.292, 1.422, 13.993], [10.318, 4.509, 22.318], [3.817, 2.316, 11.766], [10.506, 6.75, 14.592], [7.647, 2.758, 23.413], [3.659, 6.234, 21.839], [8.668, 6.3, 19.773], [6.515, 0.722, 18.04], [10.318, 8.004, 22.33], [3.653, 9.758, 21.842], [3.654, 2.745, 21.833], [3.692, 4.492, 23.793], [10.319, 1.006, 22.325], [1.252, 1.007, 23.855], [1.249, 4.506, 23.851], [7.65, 9.756, 23.421], [8.389, 5.446, 16.865], [0.454, 2.858, 18.691], [0.931, 2.756, 22.035], [2.403, 9.752, 23.43], [6.503, 8.002, 23.845], [0.932, 9.754, 22.047], [9.139, 2.854, 19.626], [0.332, 2.748, 15.502], [6.498, 4.505, 23.842], [4.426, 4.239, 16.637], [8.939, 4.513, 23.784], [0.89, 4.813, 18.342], [9.301, -0.16, 16.368], [4.922, 9.77, 18.188], [7.363, 7.784, 20.434], [2.402, 6.248, 23.424], [0.608, 8.174, 18.469], [4.602, 8.031, 20.166], [5.062, 1.006, 22.323], [9.886, 8.055, 20.224], [6.5, 1.011, 23.846], [10.283, 1.027, 20.164], [5.577, 2.615, 18.308], [5.07, 8.0, 22.32], [3.633, -0.477, 19.688], [6.178, 9.755, 22.036], [1.795, 6.601, 19.261], [2.402, 2.752, 23.422], [6.184, 6.25, 22.022], [7.265, -0.273, 16.438], [7.222, 0.527, 13.703], [4.967, 4.617, 20.233], [10.079, 4.26, 16.741], [0.831, 0.524, 12.848], [9.476, 9.157, 14.841], [3.141, 7.084, 16.519], [0.47, 0.894, 17.081], [8.909, 1.251, 13.549], [6.417, -0.111, 12.329], [8.353, 9.09, 20.366], [6.841, 0.715, 15.206], [2.245, 2.916, 16.054], [5.808, 3.231, 16.616], [4.333, 6.919, 17.859], [6.349, 2.738, 11.412], [9.979, 6.373, 18.127], [1.663, 9.774, 19.196], [0.967, 1.063, 18.79], [5.833, 1.61, 16.01], [3.793, 7.195, 14.909]]}, "run_times": ["melt and quench of 2 cells with the learned potential PET-MAD, 64 runs (164 atoms): 3,076 to 6,267 s each on 4 vCPUs (AMD EPYC).", "r²SCAN relaxation, 128 runs (164 atoms): 103 to 547 s each on 16 vCPUs (AMD EPYC, Intel Xeon).", "HSE06 single point, 4 runs (164 atoms): 415 to 1,285 s each on 16 vCPUs (AMD EPYC, Intel Xeon)."]}